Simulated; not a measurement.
{"formula": "Sr2PdZn", "space_group": "R3m", "property": "electric field gradients and quadrupole couplings", "method": {"name": "r²SCAN+rVV10", "program": "our DFT code", "known_error": "In our tests on 74 crystals, 83 quadrupole couplings of various elements lay typically 10% from the measured ones, and within 25% four times in five, though small ones can be far off."}, "notes": ["The gradients are for atoms at rest. Vzz is the tensor's principal value of largest size. A coupling is the size of eQVzz/h, for the isotope's tabulated quadrupole moment Q (Stone, IAEA, INDC(NDS)-0833, 2021). A site's number counts its element's sites in the structure's order.", "The gradient at Pd is what is left of large parts that cancel. In our repeats of gradients over 0.3 × 10²¹ V/m² that passed our other checks, our DFT code's and VASP's sizes differed by over a quarter at 3 of 36 sites of Pd and 12 of 55 of Pt."], "caution": "Some of these results are doubtful; see the notes after them.", "values": {"sites": {"Sr1": {"Vzz_1e21_V_per_m2": -0.96, "asymmetry": 0.0, "isotope": "87Sr", "quadrupole_coupling_size_MHz": 7.06, "highest_NQR_line_MHz": 1.18}, "Sr2": {"Vzz_1e21_V_per_m2": -0.82, "asymmetry": 0.0, "isotope": "87Sr", "quadrupole_coupling_size_MHz": 6.03, "highest_NQR_line_MHz": 1.01}, "Pd": {"Vzz_1e21_V_per_m2": 6.05, "asymmetry": 0.0, "isotope": "105Pd", "quadrupole_coupling_size_MHz": 96.6, "highest_NQR_line_MHz": 29.0}, "Zn": {"Vzz_1e21_V_per_m2": 7.32, "asymmetry": 0.0, "Vzz_axis": "along c", "isotope": "67Zn", "quadrupole_coupling_size_MHz": 21.6, "highest_NQR_line_MHz": 6.48}}}, "structure": {"cell": {"a": 4.401, "c": 23.413}, "sites": [["Sr", "3a", 0, 0, 0], ["Sr", "3a", 0, 0, 0.1735], ["Pd", "3a", 0, 0, 0.4196], ["Zn", "3a", 0, 0, 0.7536]], "relaxed_in": "r²SCAN+rVV10", "starting_structure": "a calculated one from the Open Quantum Materials Database"}, "ground_state": {"method": "r²SCAN+rVV10", "program": "our DFT code", "energy_above_hull_meV_per_atom": 0, "magnetic_order": "none"}, "notes_on_the_results": {"notes": ["At Sr1, Sr2 and Pd, a coarser mesh of k-points may change the gradient by up to a quarter, or by 0.04 × 10²¹ V/m² where it is small."]}, "run_times": {"this_property": ["Our DFT code, r²SCAN+rVV10 single point with electric field gradients, 2 runs (4 atoms): 15 s (3,200 k-points) and 29 s (8,788 k-points) on 16 vCPUs (AMD EPYC)."]}}